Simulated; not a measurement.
{"formula": "Ag5SbS4Cl2", "space_group": "Amm2", "property": "effective masses", "method": {"name": "r²SCAN without spin–orbit coupling or phonons, as the bare bands' conductivity masses, averaged over each edge's carriers at 300 K", "program": "The DFT code and BoltzTraP2 26.3.1"}, "notes": ["A carrier's mass is the harmonic mean over directions.", "The distance to the next band is the least at one k-point, among the states within 0.1 eV of the edge.", "Spin–orbit coupling on its heavy atoms can change the masses markedly.", "The remaining notes are on the crystal's structure and ground state.", "r²SCAN puts Cu's and Ag's filled d levels too high, so such a compound's gap is typically 0.6 to 1.1 eV too narrow, and can close."], "caution": "Some of these results are doubtful; see the notes after them.", "structure": {"cell": {"a": 7.672, "b": 11.606, "c": 6.218}, "sites": [["Ag", "2a", 0, 0, 0], ["Ag", "8f", 0.2698, 0.1954, 0.4578], ["Sb", "2b", 0.5, 0, 0.052], ["S", "4c", 0.2471, 0, 0.2706], ["S", "4e", 0.5, 0.1655, 0.8274], ["Cl", "4d", 0, 0.1703, 0.7189]], "relaxed_in": "r²SCAN", "starting_structure": "a calculated one, made by putting other elements into a structure from the Materials Project or the Crystallography Open Database and relaxing it with the learned potential PET-OMat"}, "values": {"electron_mass_mₑ": 0.27, "electron_masses_by_direction_mₑ": {"along b": 0.22, "along a": 0.31, "along c": 0.32}, "electron_density_of_states_mass_mₑ": 0.26, "effective_density_of_conduction_states_at_300_K_per_cm3": 3.4e+18, "conduction_bottom_at": "Γ", "distance_to_the_next_conduction_band_eV": 1.73, "hole_mass_mₑ": 2.1, "hole_masses_by_direction_mₑ": {"along b": 1.6, "along a": 2.2, "along c": 3.0}, "hole_density_of_states_mass_mₑ": 4.1, "effective_density_of_valence_states_at_300_K_per_cm3": 2.1e+20, "valence_top_at": "Γ", "distance_to_the_next_valence_band_eV": 0.01}, "ground_state": {"method": "r²SCAN", "program": "dft", "energy_above_hull_meV_per_atom": 7, "magnetic_order": "none"}, "notes_on_the_results": {"notes": ["The gap of these bands, 1.07 eV, is well under HSE06's with spin–orbit coupling, 1.79, so a light band's mass is probably too light."], "on_the_method": {"known_error": "These bands' gap is far from HSE06's, which our tests don't cover, and a light band's mass can then be off by a factor of two or more."}}, "run_times": {"this_property": ["r²SCAN single point with band energies, 3 runs (12 atoms, 45 k-points): from 15 s (bands at 1 k-point) to 48 s (bands at 59 k-points) on 4 vCPUs (Intel Xeon), summing to 94 s.", "r²SCAN single point with band energies, 4 runs (12 atoms, 45 k-points): from 28 s to 54 s (both of those: bands at 320 k-points) on 16 vCPUs (Intel Xeon), summing to 2.7 min.", "BoltzTraP2, band interpolation and Boltzmann transport (12 atoms, 6 bands, 607 irreducible k-points): 20 s on 4 vCPUs (AMD EPYC).", "Together these used 51 vCPU-minutes."]}}